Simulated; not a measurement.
{"formula": "Zn3Mn3(AsO4)4", "space_group": "P2_1/c", "property": "refractive index and optical absorption", "method": {"name": "r²SCAN+U by independent particles, moved to HSE06's gap, without excitons, local fields, phonons or spin–orbit coupling", "program": "dft", "known_error": "We have no test on magnets, and in our tests on 54 other crystals with direct gaps over 1.2 eV, it missed the refractive index measured below the gap by 3% on average."}, "notes": ["In a magnet one shift for all transitions is crude, and those within an ion's own shell, which colour many such crystals, are missing.", "The onsets share the error of HSE06's gap. In our tests on eight chalcogenides of divalent manganese, HSE06 missed the measured gap by 0.3 eV on average, and was about 1 eV too narrow in the one oxide.", "The remaining notes are on the crystal's structure and ground state.", "In our tests on oxides of divalent Mn or Ni, the gap in r²SCAN with a U was mostly too narrow, by up to 1.8 eV.", "r²SCAN+U can choose the wrong magnetic order, or give one to a crystal that really has none."], "values": {"refractive_index_at_long_wavelengths": 1.8, "electronic_permittivity": 3.25, "refractive_index_at_589_nm": 1.83, "refractive_index_at_589_nm_by_polarisation": {"perpendicular to the bc plane": 1.8, "along b": 1.84, "along c": 1.85}, "birefringence_at_long_wavelengths": 0.044, "birefringence_at_589_nm": 0.048, "abbe_number": 36, "onset_of_direct_absorption_at_1_per_μm_eV": 4.08, "onset_above_band_gap_eV": 0.89, "onset_of_direct_absorption_at_10_per_μm_eV": 5.4, "direct_absorption_at_589_nm_per_μm": 0, "efficiency_of_an_ideal_solar_cell_0.5_μm_thick_by_direct_absorption_percent": 0.5}, "structure": {"cell": {"a": 8.439, "b": 5.286, "c": 15.87, "beta": 109.5}, "sites": [["Zn", "2a", 0, 0, 0], ["Zn", "4e", 0.2867, 0.0887, 0.2774], ["Mn", "2d", 0.5, 0, 0.5], ["Mn", "4e", 0.2118, 0.5317, 0.3775], ["As", "4e", 0.0323, -0.0017, 0.6437], ["As", "4e", 0.4149, 0.5201, 0.6084], ["O", "4e", 0.0089, 0.6838, 0.6224], ["O", "4e", 0.0822, 0.1807, 0.5713], ["O", "4e", 0.1579, 0.5862, 0.8462], ["O", "4e", 0.1787, 0.0686, 0.745], ["O", "4e", 0.2532, 0.5935, 0.5151], ["O", "4e", 0.3831, 0.5845, 0.7037], ["O", "4e", 0.4266, 0.2291, 0.8943], ["O", "4e", 0.4942, 0.7416, 0.8985]], "relaxed_in": "r²SCAN+U (U = 1.7 eV on Mn)", "starting_structure": "a calculated one from the Materials Project"}, "ground_state": {"method": "r²SCAN+U", "program": "dft", "energy_above_hull_meV_per_atom": 37, "magnetic_order": "antiferromagnetic"}, "notes_on_the_results": {"notes": ["Every transition is moved up by 1.08 eV, which makes the least direct gap 3.19 eV, as in HSE06. That is also its band gap.", "The transition across r²SCAN+U's least direct gap is forbidden or nearly so: its Kane energy 2|p|²/m is under 0.01 eV. The first transition at that point whose mean Kane energy is 1 eV or more lies 1.78 eV higher.", "Direct absorption that is under 1 per μm, but can still matter in a thick piece, begins at the least direct gap of 3.19 eV.", "Some polarisation reaches 1 per μm at 3.97 eV, and at 4.42 eV all of them do, a spread of 0.45 eV. The first polarisation lies along b and the last nearly perpendicular to the bc plane, 90° apart.", "Sunlight (AM1.5G) offers 1.1 mA/cm² above the band gap of 3.19 eV, of which a film 500 nm thick on a mirror, with no reflection at its front, absorbs 0.2. With only the radiative loss of a perfect absorber with that gap, a film's efficiency would be 0.5%."]}, "run_times": {"this_property": ["HSE06 single point with band energies (104 atoms, 4 k-points, bands at 1 k-point, spin-polarised): 2.6 min on 32 vCPUs (Intel Xeon).", "r²SCAN+U single point with independent-particle optics (104 atoms, 36 k-points, 826 bands, k·p interpolation between the k-points, spin-polarised): 13 min on 32 vCPUs (Intel Xeon).", "r²SCAN+U single point with independent-particle optics (104 atoms, 36 k-points, 1 k-point for the optics, 202 empty bands, spin-polarised): 14 min on 32 vCPUs (Intel Xeon).", "Together these used 16 vCPU-hours."]}}